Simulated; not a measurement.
{"formula": "Zr2Ga", "space_group": "I4/mcm", "property": "relaxed structure and ground state", "method": {"name": "OFR2", "program": "VASP 6.6.1", "in_general": "The crystal is relaxed with density functional theory in VASP, a plane-wave PAW code, using OFR2, a meta-GGA functional that takes the density's Laplacian in place of the orbitals' kinetic energy, with spin. DFT starts from a learned potential's guess (PET-MAD or PET-OMat) where that lies near the starting structure, and from the starting structure too where the guess goes far. A few collinear magnetic orders are tried wherever a moment survives, and the relaxation keeps the starting symmetry unless such an order lowers it. All this is at 0 K, for perfectly ordered crystals, without zero-point energy, spin–orbit coupling, a Hubbard U or long-range dispersion forces. VASP gives the energies, forces and stresses, and our own optimiser moves the atoms and the cell, with the stress corrected for the finite cutoff. In our tests 14 of 17 magnets with up to four atoms gave a result, for 4 to 38 core-hours each, and most larger ones hadn't after three hours on 16 CPUs. Its stress missed its energy's slope by enough to move the volumes of elemental H, Mn and Fe by 4 to 5%, and its forces on Zr were noisy by up to 0.08 eV/Å. Two elements that it doesn't take here converged in it to energies that seem too low by over 0.1 eV per atom, and a compound could do the same.", "caveats": ["In our tests this functional took one or more elements, which it isn't run on, to energies that seem too low by over 0.1 eV per atom. A compound could do the same."]}, "structure": {"cell": {"a": 6.676, "c": 5.4}, "sites": [["Zr", "8h", 0.1546, 0.6546, 0], ["Ga", "4a", 0, 0, 0.25]], "relaxed_in": "OFR2", "starting_structure": "a measured one from the Crystallography Open Database", "before_relaxation": {"space_group": "I4/mcm", "cell": {"a": 6.708, "c": 5.437}, "sites": [["Zr", "8h", 0.1543, 0.6543, 0], ["Ga", "4a", 0, 0, 0.25]]}}, "values": {"volume_Å3_per_atom": 20.06, "density_g_per_cm3": 6.96, "formation_energy_eV_per_atom": -0.517, "band_gap_eV": 0.0, "magnetic_order": "none"}, "measured": ["Measured at an unlisted temperature: a = 6.708 Å and c = 5.437 Å (Havinga et al., Journal of the Less-Common Metals 27, 169, 1972; COD 1524521). The relaxed volume is 1.6% smaller. In the measured cell, the relaxed fractional coordinates put every atom within 0.01 Å of its measured place."], "notes_on_the_results": {"notes": ["Relaxed Zr₂Ga: space group I4/mcm, 6 atoms in the primitive cell, 20.06 Å³ per atom, 6.96 g/cm³", "Neighbours: Zr has 4 Ga at 2.86 Å and 11 Zr at 2.92 to 3.57 Å. Ga has 2 Ga at 2.70 Å and 8 Zr at 2.86 Å.", "Formation energy: −0.517 eV per atom, from hcp Zr (space group P6_3/mmc) and α-Ga (space group Cmce).", "Magnetism: no moments. No lower state came from starting with parallel or opposed spins.", "Band gap (OFR2): none, so it is a metal. The density of states at the Fermi level, averaged over about 0.1 eV, is 0.96 per eV per atom."]}, "run_times": {"this_calculation": ["VASP, OFR2 single point, 6 runs: from 22 min (6 atoms, 360 k-points) to 2.5 h (12 atoms, 96 k-points, spin-polarised, light settings) on 4 vCPUs, summing to 6.8 h.", "The learned potential PET-OMat, finite-difference Hessian to precondition DFT's relaxation, 2 runs (6 atoms): 8 to 11 s each on 4 vCPUs.", "VASP, OFR2 relaxation, 2 runs (6 atoms, 7 steps): 16 min (360 k-points) and 20 min (192 k-points) on 16 vCPUs.", "VASP, OFR2 single point, with its SCF unconverged, 4 runs (6 atoms, 192 k-points, spin-polarised, light settings): 74 to 81 min each on 4 vCPUs (AMD EPYC), summing to 5.2 h.", "VASP, OFR2 single point, with its SCF unconverged, 2 runs (12 atoms, 96 k-points, spin-polarised, light settings): 54 to 74 min each on 16 vCPUs.", "VASP, check of an input that wasn't run, unfinished, 2 runs: 2 to 3 s each on 4 vCPUs (AMD EPYC).", "VASP, check of an input that wasn't run, unfinished: 1 s on 16 vCPUs (AMD EPYC).", "VASP, OFR2 single point with band energies (6 atoms, 360 k-points, bands at 94 k-points): 17 min on 16 vCPUs (AMD EPYC).", "Together these used 96 vCPU-hours."]}}